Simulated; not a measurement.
{"formula": "Sc2AgSi2", "space_group": "P4/mbm", "property": "orbital make-up of the electronic states", "method": {"name": "r²SCAN, with Löwdin's projections of the states", "program": "our DFT code", "known_error": "In our tests on 61 crystals, our DFT code and VASP agreed within 0.05 eV on a centre and 1 point on a share nine times in ten, but another choice of orbitals often changes a share by 10 to 60% of itself, and typically moves a centre by 0.1 eV, or by 0.3 for an early metal's d and 0.7 for a metal's p."}, "notes": ["Our DFT code projects the states on free atoms' orbitals, made orthogonal by Löwdin's method, and our own script averages over energy, so counts and shares are approximate.", "A shell's centre is the mean energy of the middle 80% of its filled states, over all its element's atoms, and its marks are the means around their 10% and 90% points. Its count includes its share of the bonds, so a formally empty shell has one too.", "Energies are from the Fermi level, and states are counted down to −12 eV, or −17 for Sc 3d and Si 3p. A shell may have gaps between its marks, so its centre is a mean and needn't be a level. Weight in a distant band can pull a mark far out, and the centre too.", "Densities of states are of both spins, and are converged to about 5%, except beside narrow peaks and in dips. Those at the Fermi level are averaged over about 0.1 eV, so beside a steep edge they take in its tail.", "The rest of the states lies in shells that aren't named, such as most elements' outer s, or in no orbital, as between the atoms. Most metals' empty p shells aren't projected on, so their neighbours' counts and shares take in part of that weight.", "The d shell of Sc is wide enough to take in part of the neighbours' states, so its weight in the filled states and at the Fermi level can be too high."], "values": {"filled_shells": {"Sc 3d": {"electrons_per_atom": 2.0, "centre_eV": -1.87, "lower_mark_eV": -6.2, "upper_mark_eV": -0.2}, "Ag 4d": {"electrons_per_atom": 9.7, "centre_eV": -5.42, "lower_mark_eV": -6.2, "upper_mark_eV": -4.2}, "Si 3p": {"electrons_per_atom": 3.2, "centre_eV": -3.16, "lower_mark_eV": -6.6, "upper_mark_eV": -0.9}}, "states_at_the_fermi_level_per_eV_per_atom": 0.51, "mean_states_per_eV_per_atom_in_ranges_from_the_fermi_level": {"−1.5 to 0 eV": 0.52, "−0.3 to 0 eV": 0.52, "0 to 0.3 eV": 0.4, "0 to 1.5 eV": 0.4}, "shares_at_the_fermi_level_percent": {"Sc 3d": 65, "Si 3p": 17, "Ag 4d": 4, "the rest": 14}, "states_at_the_fermi_level_per_eV_per_atom_of_its_element": {"Sc 3d": 0.82, "Ag 4d": 0.093, "Si 3p": 0.22}}, "structure": {"cell": {"a": 6.66, "c": 4.013}, "sites": [["Sc", "4g", 0.1736, 0.6736, 0], ["Ag", "2b", 0, 0, 0.5], ["Si", "4h", 0.3757, 0.8757, 0.5]], "relaxed_in": "r²SCAN", "starting_structure": "a calculated one from the Alexandria database"}, "ground_state": {"method": "r²SCAN", "program": "our DFT code", "energy_above_hull_meV_per_atom": 34, "magnetic_order": "none"}, "notes_on_the_results": {"notes": ["Within 1.5 eV of the Fermi level the density of states, per eV and atom and averaged over about 0.1 eV, is highest (0.89) at the upper end of that range. Within 1.5 eV of the Fermi level it is lowest (0.23) at +0.55 eV."]}, "run_times": {"this_property": ["Our DFT code, r²SCAN single point with density of states (10 atoms, 324 k-points, 1,600-point k-mesh for the density of states): 17 s on 16 vCPUs (AMD EPYC)."]}}